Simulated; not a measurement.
{"formula": "SrMn3(PO4)3", "space_group": "Imma", "property": "a calculation that gave no result", "of": {"calculation": "magnetocrystalline anisotropy", "settings": {"functional": "r2SCAN", "self-consistent": false}}, "method": {"name": "magnetocrystalline anisotropy, for the crystal as relaxed in r²SCAN+U (U = 1.7 eV on Mn)", "program": "dft"}, "notes": ["The remaining notes are on the crystal's structure and ground state.", "In our tests on oxides of divalent Mn or Ni, the gap in r²SCAN with a U was mostly too narrow, by up to 1.8 eV.", "r²SCAN+U can choose the wrong magnetic order, or give one to a crystal that really has none."], "structure": {"cell": {"a": 10.303, "b": 13.914, "c": 6.633}, "sites": [["Sr", "4e", 0, 0.25, 0.3948], ["Mn", "4a", 0, 0, 0], ["Mn", "8g", 0.25, 0.6323, 0.25], ["P", "4e", 0, 0.25, 0.9087], ["P", "8g", 0.25, 0.0734, 0.25], ["O", "8h", 0, 0.1604, 0.0411], ["O", "8i", 0.1173, 0.25, 0.7614], ["O", "16j", 0.1387, -0.0006, 0.1983], ["O", "16j", 0.2053, 0.1338, 0.4279]], "relaxed_in": "r²SCAN+U (U = 1.7 eV on Mn)", "starting_structure": "a measured one from the Crystallography Open Database"}, "ground_state": {"method": "r²SCAN+U", "program": "dft", "energy_above_hull_meV_per_atom": 0, "magnetic_order": "antiferromagnetic"}, "notes_on_the_results": {"notes": ["The anisotropy is not settled, since the spins' response to spin–orbit coupling comes out unstable. An unstable response may be the method's fault, or the calculated collinear order may be no minimum."]}, "run_times": {"this_calculation": ["r²SCAN single point with force-theorem magnetic anisotropy, stopped by an error, 3 runs (76 atoms, 16 k-points, spin-polarised): 6.4 to 13 min each on 16 vCPUs (AMD EPYC), summing to 26 min."]}}